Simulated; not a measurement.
{"property": "adsorption energy", "adsorbate": "HBr", "adsorbate_name": "hydrogen bromide", "adsorbate_formula": "HBr", "surface": "bare monoclinic ZrO₂(001)", "series": ["Adsorption of the hydrogen halides on bare monoclinic ZrO₂(001), changing the halogen", "Adsorption of HBr on monoclinic ZrO₂(001), changing how the surface is ended"], "definition": "The energy of the slab with one adsorbate, less those of the relaxed clean slab and the free adsorbate, so that a negative one means binding. It has no zero-point, thermal or spin–orbit term.", "method": "Plane-wave PAW DFT, with a dipole correction and Gaussian smearing of 0.01 eV, extrapolated to none. r²SCAN+rVV10 relaxed the slabs at a cutoff of 570 eV with the Γ point. rev-vdW-DF2, RPBE-D3, HSE06-D3 and ωB97M-V are self-consistent single points on those structures, at 510 eV (570 for ωB97M-V). D3 is the dftd3 library's, with zero damping for RPBE and Becke–Johnson damping for HSE06. The free adsorbate is in a box, at Γ. The DFT code's cutoffs are the middle of a smooth edge, and its single points have its search for lower electronic states. The slab's runs have no spin, and that with the adsorbate was tested for a magnetic state.", "slab": "The slab was cut from the bulk crystal, with 4 trilayers, of which the lowest is held. Its back is bare and relaxed. Its cell has 64 O and 32 Zr, and one adsorbate on one side, which is 0.93 per nm².", "search": "The learned potential PET-MAD with D3 proposed poses from 80 starts and 24 further moves, and a second search proposed other sites for a product. DFT took a few steps in 18 trials, and went on to relax 13. The search was for the whole molecule, and didn't look for its reactions, whose products may lie much lower. Starts were put in contact, so a barrier may lie between the gas and a structure here.", "known_errors": "Against 25 measured energies of small molecules on bare MgO, TiO₂ and ZnO, r²SCAN+rVV10 passed our check. It missed them by 0.12 eV on average (20% of their mean), always binding too strongly, and changes between like cases by 0.08 eV (23%). The other methods' errors in the energies were 9% in rev-vdW-DF2, 17% in RPBE-D3, 24% in HSE06-D3 and 19% in ωB97M-V. None of those adsorbates split or took the slab's atoms, so this case counts as unchecked. In 76 adsorptions of molecules on silicon and, less often, its oxide and nitride, mostly weak ones, the mean differences from our values corrected to CCSD(T) were 8% (0.05 eV) for r²SCAN+rVV10, 10% for rev-vdW-DF2, 12% for ωB97M-V, 15% for RPBE-D3 and 17% for HSE06-D3. In 70 random cases, two searches that were at least as thorough as this one differed by over 0.05 eV in five (by up to 1.2 eV, or about 50%), and in a sixth only one of them found a minimum with the molecule whole. So a lower structure is missed in a few per cent or more. In 25 cases, 1.3 to 2 times the area moved the energy by 0.02 eV on average (1%), and 0.19 at most. In 27 cases on nine crystalline faces, a slab half as thick again moved it by 0.01 eV on average (1%) and 0.08 at most, but on rutile TiO₂(110) the thickness moved it by up to 0.3 eV (12%).", "notes": ["The energies here count from a higher, metastable form."], "outcome": "No start stayed whole when DFT relaxed it, even one that began with no bond to the surface, so there is no value for the whole adsorbate. The rest is for the lowest product of those starts or of the same at other sites, which needn't be the lowest that there is.", "energy_of_that_product_eV": {"r²SCAN+rVV10": -2.96, "rev-vdW-DF2": -2.59, "RPBE-D3": -2.38, "HSE06-D3": -3.19, "ωB97M-V": -3.08}, "agreement": "The 5 functionals agree on the sign. They span 0.81 eV, or 27% of r²SCAN+rVV10's value.", "in_r²SCAN+rVV10": {"geometry": {"about": "A bond here is a distance within 0.4 Å of the sum of two covalent radii, or 0.3 Å with H.", "binding": "It is split into Br (bonded to the surface's Zr) and H (bonded to the surface's O). Within the adsorbate 1 Br–H bond opened. Within the slab 1 Zr–O bond opened and 1 Zr–O bond formed.", "bonds_to_the_surface": {"adsorbate Br to surface Zr (which had bonds to 5 O)": {"ang": [2.61], "bond_index_ICOBI": [0.74]}, "adsorbate H to surface O (which had bonds to 2 Zr)": {"ang": [0.96], "bond_index_ICOBI": [0.76]}}, "hydrogen_bonds_ang": [{"surface O–H···Br": 2.52}], "height_of_its_lowest_Br_over_the_outermost_O_ang": 1.15, "largest_move_in_the_slab_but_for_H_ang": {"O": 2.08}, "shortest_distance_to_its_periodic_images_ang": 7.78}, "rVV10's_term_within_the_whole_eV": -0.22, "bader_charges_e": {"net_on_the_adsorbate's_atoms": -0.06, "at_its_closest_bonds_before_and_after": {"adsorbate Br": [-0.13, -0.68], "surface Zr (which had bonds to 5 O)": [2.61, 2.54], "adsorbate H": [0.13, 0.62], "surface O (which had bonds to 2 Zr)": [-1.3, -1.31]}}, "dipole_of_the_free_adsorbate_debye": 0.83, "shift_of_the_vacuum_level_on_adsorption_eV": 0.3, "other_relaxed_structures": [{"binding": "It is split into Br (bonded to the surface's Zr) and H (bonded to the surface's O). Within the adsorbate 1 Br–H bond opened. Within the slab 1 Zr–O bond opened and 1 Zr–O bond formed.", "energy_from_the_same_zero_eV": -2.84}], "structure": {"about": "In Å, from the slab's nearest atom, with z along the outward normal.", "cell_ang": [[10.255, 0.0, 0.0], [0.0, 10.464, 0.0], [0.0, 0.0, 27.0]], "adsorbate": ["Br -3.06 -0.01 0.94", "H -0.57 0.31 0.71"], "nearest_atoms_of_the_slab": ["O 0.00 0.00 0.00", "Zr -3.88 1.56 -0.97", "O 0.32 2.77 -0.14", "Zr -0.46 -1.58 -1.31", "Zr 1.45 1.29 -1.00", "O -4.42 -0.08 -2.14", "O -4.88 -2.69 -0.16", "O 0.90 -0.27 -2.35", "O 0.44 -2.94 -0.18", "O -5.00 2.83 -0.06", "O -2.24 -2.50 -1.67", "O -2.40 2.63 -1.70", "Zr -5.94 -1.29 -1.25", "O -1.60 -0.41 -2.93"]}}, "orbital_levels_from_the_vacuum_eV": {"about": "A thin slab's edges differ from a thick crystal's, and may be those of either face. An empty level within 1.2 eV of the vacuum is left out.", "r²SCAN+rVV10": {"clean_slab_over_the_whole_zone": {"highest_filled": -7.34, "lowest_empty": -3.36}, "free_adsorbate": {"highest_filled": -7.74}, "with_the_adsorbate_on_the_mesh": {"highest_filled": -7.59, "lowest_empty": -3.66, "shares_of_those_on_the_adsorbate": [0.01, 0.0]}}, "HSE06": {"clean_slab_over_the_whole_zone": {"highest_filled": -8.05, "lowest_empty": -2.99}, "free_adsorbate": {"highest_filled": -8.37}, "with_the_adsorbate_on_the_mesh": {"highest_filled": -8.31, "lowest_empty": -3.31, "shares_of_those_on_the_adsorbate": [0.06, 0.0]}}}, "runs_below": "They are those on the slab with its adsorbate, and any that ran out of memory. The references' had like inputs, and are left out with their warnings. The first steps were stopped after six on purpose, which the DFT code can call a failure.", "run_times": ["search for poses with the learned potential PET-MAD-S 1.6.0 and D3 (98 atoms): 941 s on 16 vCPUs (AMD EPYC).", "r²SCAN+rVV10 first steps from several poses in the DFT code, 5 runs (98 atoms): 105 to 304 s each on 8 vCPUs (AMD EPYC, Intel Xeon).", "r²SCAN+rVV10 relaxation, 11 runs (98 atoms): 68 to 578 s each on 8 vCPUs (AMD EPYC, Intel Xeon).", "relaxations with a learned potential, and not DFT (98 atoms): 19 s on one shared H100.", "r²SCAN+rVV10 single point, 2 runs (98 atoms): 105 to 223 s each on 8 vCPUs (AMD EPYC).", "rev-vdW-DF2 and RPBE single points (98 atoms): 47 s on 8 vCPUs (Intel Xeon).", "HSE06 single point (98 atoms): 545 s on 8 vCPUs (Intel Xeon).", "ωB97M-V single point (98 atoms): 1,068 s on 8 vCPUs (AMD EPYC)."]}